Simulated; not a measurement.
{"material": "amorphous Zr₀.₈Sm₀.₂O₁.₃₈N₀.₃₅ on 4H-SiC", "family": "amorphous insulators on GaN and silicon carbide", "design": {"channel": "4H-SiC", "host": "Zr", "guest": "Sm", "share": 0.2, "nitrogen": 0.2}, "what": "one periodic stack of amorphous Zr₀.₈Sm₀.₂O₁.₃₈N₀.₃₅ and 4H-SiC(0001), with two interfaces", "formula": "Sm7Zr28C120H24N15O56Si120", "method": "Quenched from the melt with the learned potential PET-MAD, and partly relaxed in r²SCAN (our DFT code) with the channel's inner planes held. The barriers use this stack's line-up, HSE06 edges for the channel, and dielectric-dependent PBE0 edges for the vibrating glass. The channel is two mirrored halves, whose backs are capped with hydrogen and face each other across a gap.", "check_against_measurements": {"summary": "Barriers for holes were compared with 18 photoemission values from three groups, mostly of simple oxides on GaN. A change of insulator within one group's values was 0.63 eV off, against 1.03 eV for predicting no change, but among the metal oxides alone it was hardly better than predicting no change. Barriers for electrons failed the same check (1.6 eV off, no better than no change), and oxynitrides, the interface's own dipole and the other properties are unchecked.", "properties": {"barrier for holes": {"bar": "missed, with an error in a change of 0.63 eV, where 0.5 was allowed and predicting no change gives 1.03", "least_change_taken_as_resolved": "0.65 eV"}}, "failed": {"barrier for electrons": "an error in a change of 1.63 eV, against a bar of 0.50 and 1.60 for predicting no change"}}, "known_limit": "Against 12 measured cases on GaN and SiC, ten of this method's conduction edges were within about 0.8 eV, as often high as low. MgO's was about 3 eV too low, and that of an oxide of Al and Ti 1.5 eV too high. So a change in the barrier for electrons between insulators was no better than predicting none. Where our DFT code holds a lanthanide's 4f shell in the core, it uses pslibrary's PAW files with an added f projector. That projector was set by agreement with VASP, so a repeat in VASP isn't wholly independent.", "caveats": ["The learned potential treated Sm as Y. DFT has Sm with its 4f shell in the core, so the edges leave out any 4f levels.", "By our own rule, a cell is partly crystallised if its cations' strongest Bragg peak is over half a perfect crystal's. Glassy ones have 0.15 to 0.4 of it, and some lie between.", "The hybrid's gaps of these glasses can miss those of real films by about 2 eV either way. Silica's is 9.9 eV against a measured 8.9 (Afanas'ev and Stesmans, 2000), and MgO's barriers on GaN are 2.3 eV for holes and 0.1 for electrons, against a measured 1.2 and 2.8 (Supardan and colleagues, 2019)."], "quench_ps": 13.8, "partly_crystallised": false, "strongest_bragg_peak_of_the_cations": 0.433, "barriers_ev": {"electrons": -0.239, "holes": 1.287}, "r2scan_gap_at_one_k_point_ev": 2.099, "largest_force_left_ev_angstrom": 0.621, "structure_from_learned_potential": {"lattice_angstrom": [[9.228, 5.328, 0.0], [-9.228, 5.328, 0.0], [0.0, 0.0, 44.4]], "sites_fractional": [["Si", 0.0035, 0.5053, 0.6182], ["Si", 0.1644, 0.8342, 0.6175], ["Si", 0.0002, 0.0029, 0.62], ["Si", 0.166, 0.3378, 0.6179], ["Si", 0.3349, 0.6721, 0.6164], ["Si", 0.333, 0.17, 0.6171], ["Si", 0.4983, 0.5033, 0.617], ["Si", 0.6671, 0.8392, 0.6189], ["Si", 0.5034, 0.0086, 0.6173], ["Si", 0.6649, 0.3405, 0.6157], ["Si", 0.8311, 0.6695, 0.6161], ["Si", 0.8325, 0.1743, 0.6182], ["C", 0.1677, 0.6708, 0.603], ["C", 0.3324, 0.0015, 0.6038], ["C", 0.1655, 0.1699, 0.6042], ["C", 0.3324, 0.5034, 0.6033], ["C", 0.5015, 0.8396, 0.6037], ["C", 0.4978, 0.337, 0.6025], ["C", 0.6653, 0.6708, 0.6034], ["C", 0.8343, 0.0052, 0.6045], ["C", 0.6666, 0.1734, 0.6027], ["C", 0.8355, 0.5045, 0.6034], ["C", 0.9992, 0.8365, 0.6036], ["C", 0.0008, 0.3381, 0.6035], ["Si", 0.1667, 0.6673, 0.5605], ["Si", 0.3331, 0.9999, 0.5608], ["Si", 0.1658, 0.167, 0.5611], ["Si", 0.3329, 0.5002, 0.5606], ["Si", 0.5006, 0.8348, 0.5608], ["Si", 0.4993, 0.3337, 0.5602], ["Si", 0.6665, 0.6677, 0.5606], ["Si", 0.8338, 0.0009, 0.5615], ["Si", 0.6667, 0.1675, 0.5604], ["Si", 0.834, 0.5006, 0.5605], ["Si", 0.9998, 0.8342, 0.5608], ["Si", 0.0001, 0.3339, 0.5609], ["C", 0.1667, 0.5, 0.5465], ["C", 0.3333, 0.8333, 0.5465], ["C", 0.1667, 1.0, 0.5465], ["C", 0.3333, 0.3333, 0.5465], ["C", 0.5, 0.6667, 0.5465], ["C", 0.5, 0.1667, 0.5465], ["C", 0.6667, 0.5, 0.5465], ["C", 0.8333, 0.8333, 0.5465], ["C", 0.6667, 1.0, 0.5465], ["C", 0.8333, 0.3333, 0.5465], ["C", 0.0, 0.6667, 0.5465], ["C", 0.0, 0.1667, 0.5465], ["Si", 0.1667, 0.5, 0.5038], ["Si", 0.3333, 0.8333, 0.5038], ["Si", 0.1667, 1.0, 0.5038], ["Si", 0.3333, 0.3333, 0.5038], ["Si", 0.5, 0.6667, 0.5038], ["Si", 0.5, 0.1667, 0.5038], ["Si", 0.6667, 0.5, 0.5038], ["Si", 0.8333, 0.8333, 0.5038], ["Si", 0.6667, 1.0, 0.5038], ["Si", 0.8333, 0.3333, 0.5038], ["Si", 0.0, 0.6667, 0.5038], ["Si", 0.0, 0.1667, 0.5038], ["C", 0.1667, 0.6667, 0.4896], ["C", 0.3333, 0.0, 0.4896], ["C", 0.1667, 0.1667, 0.4896], ["C", 0.3333, 0.5, 0.4896], ["C", 0.5, 0.8333, 0.4896], ["C", 0.5, 0.3333, 0.4896], ["C", 0.6667, 0.6667, 0.4896], ["C", 0.8333, 0.0, 0.4896], ["C", 0.6667, 0.1667, 0.4896], ["C", 0.8333, 0.5, 0.4896], ["C", 0.0, 0.8333, 0.4896], ["C", 0.0, 0.3333, 0.4896], ["Si", 0.1667, 0.6667, 0.4471], ["Si", 0.3333, 0.0, 0.4471], ["Si", 0.1667, 0.1667, 0.4471], ["Si", 0.3333, 0.5, 0.4471], ["Si", 0.5, 0.8333, 0.4471], ["Si", 0.5, 0.3333, 0.4471], ["Si", 0.6667, 0.6667, 0.4471], ["Si", 0.8333, 0.0, 0.4471], ["Si", 0.6667, 0.1667, 0.4471], ["Si", 0.8333, 0.5, 0.4471], ["Si", 0.0, 0.8333, 0.4471], ["Si", 0.0, 0.3333, 0.4471], ["C", 1.0, 0.5, 0.433], ["C", 0.1667, 0.8333, 0.433], ["C", 0.0, 0.0, 0.433], ["C", 0.1667, 0.3333, 0.433], ["C", 0.3333, 0.6667, 0.433], ["C", 0.3333, 0.1667, 0.433], ["C", 0.5, 0.5, 0.433], ["C", 0.6667, 0.8333, 0.433], ["C", 0.5, 1.0, 0.433], ["C", 0.6667, 0.3333, 0.433], ["C", 0.8333, 0.6667, 0.433], ["C", 0.8333, 0.1667, 0.433], ["Si", 1.0, 0.5, 0.3904], ["Si", 0.1667, 0.8333, 0.3904], ["Si", 0.0, 0.0, 0.3904], ["Si", 0.1667, 0.3333, 0.3904], ["Si", 0.3333, 0.6667, 0.3904], ["Si", 0.3333, 0.1667, 0.3904], ["Si", 0.5, 0.5, 0.3904], ["Si", 0.6667, 0.8333, 0.3904], ["Si", 0.5, 1.0, 0.3904], ["Si", 0.6667, 0.3333, 0.3904], ["Si", 0.8333, 0.6667, 0.3904], ["Si", 0.8333, 0.1667, 0.3904], ["C", 0.1667, 0.6667, 0.3762], ["C", 0.3333, 0.0, 0.3762], ["C", 0.1667, 0.1667, 0.3762], ["C", 0.3333, 0.5, 0.3762], ["C", 0.5, 0.8333, 0.3762], ["C", 0.5, 0.3333, 0.3762], ["C", 0.6667, 0.6667, 0.3762], ["C", 0.8333, 0.0, 0.3762], ["C", 0.6667, 0.1667, 0.3762], ["C", 0.8333, 0.5, 0.3762], ["C", 0.0, 0.8333, 0.3762], ["C", 0.0, 0.3333, 0.3762], ["H", 0.1667, 0.6667, 0.3521], ["H", 0.3333, 0.0, 0.3521], ["H", 0.1667, 0.1667, 0.3521], ["H", 0.3333, 0.5, 0.3521], ["H", 0.5, 0.8333, 0.3521], ["H", 0.5, 0.3333, 0.3521], ["H", 0.6667, 0.6667, 0.3521], ["H", 0.8333, 0.0, 0.3521], ["H", 0.6667, 0.1667, 0.3521], ["H", 0.8333, 0.5, 0.3521], ["H", 0.0, 0.8333, 0.3521], ["H", 0.0, 0.3333, 0.3521], ["Si", 0.0029, 0.503, 0.9998], ["Si", 0.1681, 0.8319, 0.9996], ["Si", 0.9912, 0.9917, 0.9979], ["Si", 0.1723, 0.3326, 0.9975], ["Si", 0.3315, 0.6617, 0.001], ["Si", 0.3313, 0.1611, 0.0014], ["Si", 0.5002, 0.4971, 0.9991], ["Si", 0.6648, 0.8289, 0.0019], ["Si", 0.5032, 0.9988, 0.0006], ["Si", 0.6647, 0.3341, 0.0008], ["Si", 0.8339, 0.6628, 0.9996], ["Si", 0.8347, 0.1673, 0.9991], ["C", 0.1684, 0.6672, 0.0146], ["C", 0.3352, 0.9967, 0.0142], ["C", 0.1611, 0.1602, 0.0128], ["C", 0.3344, 0.4972, 0.0139], ["C", 0.4991, 0.8308, 0.0147], ["C", 0.4968, 0.331, 0.0147], ["C", 0.6676, 0.663, 0.0139], ["C", 0.8315, 0.9988, 0.0138], ["C", 0.6684, 0.1667, 0.0138], ["C", 0.8341, 0.4992, 0.0143], ["C", 0.9993, 0.8314, 0.013], ["C", 0.0034, 0.3335, 0.0124], ["Si", 0.1669, 0.6668, 0.0569], ["Si", 0.3337, 0.9993, 0.0569], ["Si", 0.1649, 0.1654, 0.0561], ["Si", 0.3332, 0.4989, 0.0565], ["Si", 0.4996, 0.833, 0.0571], ["Si", 0.4992, 0.3332, 0.0569], ["Si", 0.6667, 0.6655, 0.0567], ["Si", 0.8337, 0.0004, 0.0566], ["Si", 0.6672, 0.1668, 0.0566], ["Si", 0.8336, 0.5002, 0.0567], ["Si", 0.9999, 0.8334, 0.0563], ["Si", 0.0009, 0.3334, 0.0559], ["C", 0.1667, 0.5, 0.0708], ["C", 0.3333, 0.8333, 0.0708], ["C", 0.1667, 1.0, 0.0708], ["C", 0.3333, 0.3333, 0.0708], ["C", 0.5, 0.6667, 0.0708], ["C", 0.5, 0.1667, 0.0708], ["C", 0.6667, 0.5, 0.0708], ["C", 0.8333, 0.8333, 0.0708], ["C", 0.6667, 1.0, 0.0708], ["C", 0.8333, 0.3333, 0.0708], ["C", 0.0, 0.6667, 0.0708], ["C", 0.0, 0.1667, 0.0708], ["Si", 0.1667, 0.5, 0.1134], ["Si", 0.3333, 0.8333, 0.1134], ["Si", 0.1667, 1.0, 0.1134], ["Si", 0.3333, 0.3333, 0.1134], ["Si", 0.5, 0.6667, 0.1134], ["Si", 0.5, 0.1667, 0.1134], ["Si", 0.6667, 0.5, 0.1134], ["Si", 0.8333, 0.8333, 0.1134], ["Si", 0.6667, 1.0, 0.1134], ["Si", 0.8333, 0.3333, 0.1134], ["Si", 0.0, 0.6667, 0.1134], ["Si", 0.0, 0.1667, 0.1134], ["C", 0.1667, 0.6667, 0.1276], ["C", 0.3333, 0.0, 0.1276], ["C", 0.1667, 0.1667, 0.1276], ["C", 0.3333, 0.5, 0.1276], ["C", 0.5, 0.8333, 0.1276], ["C", 0.5, 0.3333, 0.1276], ["C", 0.6667, 0.6667, 0.1276], ["C", 0.8333, 0.0, 0.1276], ["C", 0.6667, 0.1667, 0.1276], ["C", 0.8333, 0.5, 0.1276], ["C", 0.0, 0.8333, 0.1276], ["C", 0.0, 0.3333, 0.1276], ["Si", 0.1667, 0.6667, 0.1701], ["Si", 0.3333, 0.0, 0.1701], ["Si", 0.1667, 0.1667, 0.1701], ["Si", 0.3333, 0.5, 0.1701], ["Si", 0.5, 0.8333, 0.1701], ["Si", 0.5, 0.3333, 0.1701], ["Si", 0.6667, 0.6667, 0.1701], ["Si", 0.8333, 0.0, 0.1701], ["Si", 0.6667, 0.1667, 0.1701], ["Si", 0.8333, 0.5, 0.1701], ["Si", 0.0, 0.8333, 0.1701], ["Si", 0.0, 0.3333, 0.1701], ["C", 1.0, 0.5, 0.1842], ["C", 0.1667, 0.8333, 0.1842], ["C", 0.0, 0.0, 0.1842], ["C", 0.1667, 0.3333, 0.1842], ["C", 0.3333, 0.6667, 0.1842], ["C", 0.3333, 0.1667, 0.1842], ["C", 0.5, 0.5, 0.1842], ["C", 0.6667, 0.8333, 0.1842], ["C", 0.5, 1.0, 0.1842], ["C", 0.6667, 0.3333, 0.1842], ["C", 0.8333, 0.6667, 0.1842], ["C", 0.8333, 0.1667, 0.1842], ["Si", 1.0, 0.5, 0.2268], ["Si", 0.1667, 0.8333, 0.2268], ["Si", 0.0, 0.0, 0.2268], ["Si", 0.1667, 0.3333, 0.2268], ["Si", 0.3333, 0.6667, 0.2268], ["Si", 0.3333, 0.1667, 0.2268], ["Si", 0.5, 0.5, 0.2268], ["Si", 0.6667, 0.8333, 0.2268], ["Si", 0.5, 1.0, 0.2268], ["Si", 0.6667, 0.3333, 0.2268], ["Si", 0.8333, 0.6667, 0.2268], ["Si", 0.8333, 0.1667, 0.2268], ["C", 0.1667, 0.6667, 0.241], ["C", 0.3333, 0.0, 0.241], ["C", 0.1667, 0.1667, 0.241], ["C", 0.3333, 0.5, 0.241], ["C", 0.5, 0.8333, 0.241], ["C", 0.5, 0.3333, 0.241], ["C", 0.6667, 0.6667, 0.241], ["C", 0.8333, 0.0, 0.241], ["C", 0.6667, 0.1667, 0.241], ["C", 0.8333, 0.5, 0.241], ["C", 0.0, 0.8333, 0.241], ["C", 0.0, 0.3333, 0.241], ["H", 0.1667, 0.6667, 0.2651], ["H", 0.3333, 0.0, 0.2651], ["H", 0.1667, 0.1667, 0.2651], ["H", 0.3333, 0.5, 0.2651], ["H", 0.5, 0.8333, 0.2651], ["H", 0.5, 0.3333, 0.2651], ["H", 0.6667, 0.6667, 0.2651], ["H", 0.8333, 0.0, 0.2651], ["H", 0.6667, 0.1667, 0.2651], ["H", 0.8333, 0.5, 0.2651], ["H", 0.0, 0.8333, 0.2651], ["H", 0.0, 0.3333, 0.2651], ["O", 0.0848, 0.8218, 0.9069], ["O", 0.6543, 0.892, 0.7877], ["O", 0.5769, 0.8358, 0.7318], ["N", 0.0742, 0.729, 0.8312], ["O", 0.3615, 0.9484, 0.7065], ["O", 0.6812, 0.22, 0.8805], ["O", 0.6582, 0.3394, 0.9648], ["O", 0.8763, 0.9811, 0.7183], ["Zr", 0.9049, 0.3488, 0.8783], ["Zr", 0.698, 0.3152, 0.8037], ["O", 0.7383, 0.6504, 0.7101], ["Zr", 0.7421, 0.021, 0.7502], ["O", 0.0384, 0.0628, 0.8274], ["N", 0.9987, 0.2352, 0.8928], ["O", 0.3328, 0.1622, 0.6537], ["Zr", 0.1814, 0.5181, 0.683], ["Zr", 0.8698, 0.6229, 0.8544], ["O", 0.5861, 0.6208, 0.7766], ["Zr", 0.2262, 0.8072, 0.8692], ["O", 0.4807, 0.598, 0.8402], ["O", 0.8566, 0.4037, 0.9178], ["Sm", 0.6674, 0.2035, 0.9328], ["O", 0.1516, 0.8284, 0.6553], ["O", 0.0372, 0.5847, 0.8835], ["Zr", 0.9719, 0.6482, 0.6842], ["Zr", 0.4245, 0.6158, 0.7513], ["N", 0.0028, 0.9939, 0.6591], ["Zr", 0.7762, 0.7798, 0.9312], ["O", 0.4981, 0.4991, 0.6539], ["Sm", 0.2628, 0.0265, 0.8146], ["Zr", 0.5956, 0.4621, 0.6873], ["O", 0.3567, 0.9251, 0.7832], ["Zr", 0.6772, 0.2069, 0.6809], ["O", 0.8775, 0.4323, 0.8354], ["O", 0.6573, 0.3539, 0.653], ["Zr", 0.529, 0.9684, 0.8107], ["O", 0.1683, 0.8378, 0.9627], ["Zr", 0.4902, 0.2237, 0.8684], ["Zr", 0.8367, 0.9171, 0.8118], ["O", 0.2544, 0.6289, 0.7739], ["Zr", 0.8194, 0.8351, 0.6815], ["O", 0.3368, 0.6725, 0.6537], ["O", 0.5012, 0.4913, 0.9619], ["Sm", 0.7673, 0.6059, 0.7573], ["O", 0.168, 0.1224, 0.9183], ["Zr", 0.0363, 0.9789, 0.7448], ["Zr", 0.4895, 0.4615, 0.813], ["Sm", 0.4885, 0.8423, 0.6856], ["O", 0.6463, 0.4439, 0.8381], ["O", 0.8376, 0.1664, 0.9614], ["Zr", 0.2584, 0.986, 0.9275], ["N", 0.8256, 0.1915, 0.6564], ["O", 0.7052, 0.1533, 0.7822], ["O", 0.3321, 0.6585, 0.7137], ["O", 0.5173, 0.0254, 0.6548], ["O", 0.8367, 0.6675, 0.9617], ["O", 0.0142, 0.5312, 0.964], ["Zr", 0.2286, 0.0086, 0.6848], ["O", 0.5157, 0.9949, 0.9627], ["N", 0.3124, 0.2709, 0.8266], ["N", 0.2827, 0.0289, 0.8676], ["O", 0.0941, 0.3881, 0.8174], ["Zr", 0.5637, 0.7822, 0.8617], ["Zr", 0.1445, 0.2508, 0.7985], ["O", 0.8091, 0.6474, 0.9014], ["Zr", 0.0717, 0.5593, 0.8048], ["O", 0.2179, 0.1094, 0.7711], ["N", 0.0251, 0.5281, 0.6568], ["O", 0.5743, 0.3665, 0.7744], ["O", 0.3513, 0.8564, 0.9116], ["Sm", 0.2436, 0.793, 0.7415], ["O", 0.3289, 0.1487, 0.9646], ["O", 0.5067, 0.265, 0.7088], ["N", 0.6657, 0.8372, 0.6577], ["Sm", 0.168, 0.1851, 0.8702], ["O", 0.0743, 0.5935, 0.7155], ["Zr", 0.3711, 0.3201, 0.9348], ["O", 0.1986, 0.1471, 0.7147], ["O", 0.1636, 0.348, 0.6557], ["O", 0.3924, 0.3463, 0.8897], ["N", 0.0587, 0.8403, 0.716], ["O", 0.8, 0.7538, 0.8396], ["Zr", 0.0168, 0.1795, 0.9362], ["O", 0.9554, 0.9739, 0.9597], ["O", 0.3374, 0.6608, 0.964], ["O", 0.9462, 0.0952, 0.7735], ["Zr", 0.9697, 0.6176, 0.9284], ["O", 0.3212, 0.4009, 0.7724], ["N", 0.6149, 0.7899, 0.9076], ["Zr", 0.9152, 0.3926, 0.7334], ["O", 0.713, 0.9623, 0.8413], ["O", 0.08, 0.3603, 0.7167], ["Sm", 0.9865, 0.175, 0.686], ["O", 0.9047, 0.8239, 0.7758], ["O", 0.4493, 0.4717, 0.7206], ["Zr", 0.4775, 0.8118, 0.938], ["O", 0.4582, 0.176, 0.9164], ["N", 0.7718, 0.1804, 0.7193], ["O", 0.656, 0.8173, 0.9648], ["N", 0.1898, 0.3282, 0.9587], ["O", 0.7973, 0.4464, 0.7045], ["N", 0.9016, 0.4889, 0.7737], ["Zr", 0.3838, 0.2797, 0.742], ["N", 0.4082, 0.827, 0.8471], ["O", 0.8239, 0.6644, 0.6543], ["N", 0.5194, 0.1485, 0.8252]]}, "structure_after_r2scan": {"lattice_angstrom": [[9.228, 5.328, 0.0], [-9.228, 5.328, 0.0], [0.0, 0.0, 44.4]], "sites_fractional": [["Si", 0.0045, 0.5023, 0.6182], ["Si", 0.1637, 0.833, 0.6163], ["Si", 0.9992, 0.0033, 0.6193], ["Si", 0.1668, 0.3373, 0.6176], ["Si", 0.3355, 0.673, 0.6153], ["Si", 0.3333, 0.1703, 0.6171], ["Si", 0.4978, 0.5022, 0.6163], ["Si", 0.6689, 0.8377, 0.6176], ["Si", 0.5037, 0.0109, 0.6174], ["Si", 0.6671, 0.3404, 0.6164], ["Si", 0.8313, 0.6685, 0.6161], ["Si", 0.8312, 0.1707, 0.6183], ["C", 0.1673, 0.6695, 0.6024], ["C", 0.3326, 0.002, 0.6036], ["C", 0.1667, 0.1703, 0.6039], ["C", 0.3327, 0.5035, 0.6028], ["C", 0.5024, 0.841, 0.6034], ["C", 0.4998, 0.3364, 0.6028], ["C", 0.6654, 0.6684, 0.6028], ["C", 0.8346, 0.0048, 0.6036], ["C", 0.6673, 0.1737, 0.6027], ["C", 0.8362, 0.5036, 0.6035], ["C", 0.9983, 0.8357, 0.6032], ["C", 0.0, 0.3351, 0.6035], ["Si", 0.1663, 0.6668, 0.5603], ["Si", 0.3332, 1.0, 0.5607], ["Si", 0.1659, 0.1671, 0.5611], ["Si", 0.3328, 0.5, 0.5604], ["Si", 0.5007, 0.8352, 0.5606], ["Si", 0.4997, 0.3334, 0.5604], ["Si", 0.6666, 0.6672, 0.5604], ["Si", 0.834, 0.0011, 0.5611], ["Si", 0.6668, 0.1679, 0.5604], ["Si", 0.8341, 0.5004, 0.5606], ["Si", 0.9994, 0.8339, 0.5606], ["Si", 0.9997, 0.3332, 0.561], ["C", 0.1667, 0.5, 0.5465], ["C", 0.3333, 0.8333, 0.5465], ["C", 0.1667, 1.0, 0.5465], ["C", 0.3333, 0.3333, 0.5465], ["C", 0.5, 0.6667, 0.5465], ["C", 0.5, 0.1667, 0.5465], ["C", 0.6667, 0.5, 0.5465], ["C", 0.8333, 0.8333, 0.5465], ["C", 0.6667, 1.0, 0.5465], ["C", 0.8333, 0.3333, 0.5465], ["C", 0.0, 0.6667, 0.5465], ["C", 0.0, 0.1667, 0.5465], ["Si", 0.1667, 0.5, 0.5038], ["Si", 0.3333, 0.8333, 0.5038], ["Si", 0.1667, 1.0, 0.5038], ["Si", 0.3333, 0.3333, 0.5038], ["Si", 0.5, 0.6667, 0.5038], ["Si", 0.5, 0.1667, 0.5038], ["Si", 0.6667, 0.5, 0.5038], ["Si", 0.8333, 0.8333, 0.5038], ["Si", 0.6667, 1.0, 0.5038], ["Si", 0.8333, 0.3333, 0.5038], ["Si", 0.0, 0.6667, 0.5038], ["Si", 0.0, 0.1667, 0.5038], ["C", 0.1667, 0.6667, 0.4896], ["C", 0.3333, 0.0, 0.4896], ["C", 0.1667, 0.1667, 0.4896], ["C", 0.3333, 0.5, 0.4896], ["C", 0.5, 0.8333, 0.4896], ["C", 0.5, 0.3333, 0.4896], ["C", 0.6667, 0.6667, 0.4896], ["C", 0.8333, 0.0, 0.4896], ["C", 0.6667, 0.1667, 0.4896], ["C", 0.8333, 0.5, 0.4896], ["C", 0.0, 0.8333, 0.4896], ["C", 0.0, 0.3333, 0.4896], ["Si", 0.1667, 0.6667, 0.4471], ["Si", 0.3333, 0.0, 0.4471], ["Si", 0.1667, 0.1667, 0.4471], ["Si", 0.3333, 0.5, 0.4471], ["Si", 0.5, 0.8333, 0.4471], ["Si", 0.5, 0.3333, 0.4471], ["Si", 0.6667, 0.6667, 0.4471], ["Si", 0.8333, 0.0, 0.4471], ["Si", 0.6667, 0.1667, 0.4471], ["Si", 0.8333, 0.5, 0.4471], ["Si", 0.0, 0.8333, 0.4471], ["Si", 0.0, 0.3333, 0.4471], ["C", 1.0, 0.5, 0.433], ["C", 0.1667, 0.8333, 0.433], ["C", 0.0, 0.0, 0.433], ["C", 0.1667, 0.3333, 0.433], ["C", 0.3333, 0.6667, 0.433], ["C", 0.3333, 0.1667, 0.433], ["C", 0.5, 0.5, 0.433], ["C", 0.6667, 0.8333, 0.433], ["C", 0.5, 1.0, 0.433], ["C", 0.6667, 0.3333, 0.433], ["C", 0.8333, 0.6667, 0.433], ["C", 0.8333, 0.1667, 0.433], ["Si", 1.0, 0.5, 0.3904], ["Si", 0.1667, 0.8333, 0.3904], ["Si", 0.0, 0.0, 0.3904], ["Si", 0.1667, 0.3333, 0.3904], ["Si", 0.3333, 0.6667, 0.3904], ["Si", 0.3333, 0.1667, 0.3904], ["Si", 0.5, 0.5, 0.3904], ["Si", 0.6667, 0.8333, 0.3904], ["Si", 0.5, 1.0, 0.3904], ["Si", 0.6667, 0.3333, 0.3904], ["Si", 0.8333, 0.6667, 0.3904], ["Si", 0.8333, 0.1667, 0.3904], ["C", 0.1667, 0.6667, 0.3762], ["C", 0.3333, 0.0, 0.3762], ["C", 0.1667, 0.1667, 0.3762], ["C", 0.3333, 0.5, 0.3762], ["C", 0.5, 0.8333, 0.3762], ["C", 0.5, 0.3333, 0.3762], ["C", 0.6667, 0.6667, 0.3762], ["C", 0.8333, 0.0, 0.3762], ["C", 0.6667, 0.1667, 0.3762], ["C", 0.8333, 0.5, 0.3762], ["C", 0.0, 0.8333, 0.3762], ["C", 0.0, 0.3333, 0.3762], ["H", 0.1667, 0.6667, 0.3521], ["H", 0.3333, 0.0, 0.3521], ["H", 0.1667, 0.1667, 0.3521], ["H", 0.3333, 0.5, 0.3521], ["H", 0.5, 0.8333, 0.3521], ["H", 0.5, 0.3333, 0.3521], ["H", 0.6667, 0.6667, 0.3521], ["H", 0.8333, 0.0, 0.3521], ["H", 0.6667, 0.1667, 0.3521], ["H", 0.8333, 0.5, 0.3521], ["H", 0.0, 0.8333, 0.3521], ["H", 0.0, 0.3333, 0.3521], ["Si", 0.0021, 0.4995, 1.0], ["Si", 0.1675, 0.8297, 0.9996], ["Si", 0.9909, 0.9891, 0.9986], ["Si", 0.1732, 0.3314, 0.998], ["Si", 0.3305, 0.6598, 0.0011], ["Si", 0.3315, 0.159, 0.0015], ["Si", 0.5006, 0.4966, 0.9992], ["Si", 0.6648, 0.828, 0.0021], ["Si", 0.5024, 0.9957, 0.0007], ["Si", 0.664, 0.3318, 0.0005], ["Si", 0.8337, 0.6604, 0.9998], ["Si", 0.835, 0.1651, 0.0001], ["C", 0.1672, 0.6648, 0.0146], ["C", 0.3347, 0.9948, 0.0143], ["C", 0.1616, 0.1584, 0.013], ["C", 0.335, 0.4965, 0.0142], ["C", 0.4985, 0.8283, 0.0149], ["C", 0.4967, 0.3297, 0.0147], ["C", 0.6678, 0.6621, 0.0139], ["C", 0.8314, 0.9968, 0.0143], ["C", 0.6678, 0.1647, 0.0138], ["C", 0.8335, 0.4967, 0.0143], ["C", 0.9992, 0.8289, 0.0133], ["C", 0.0036, 0.3319, 0.0129], ["Si", 0.1668, 0.6666, 0.0568], ["Si", 0.3336, 0.9988, 0.0568], ["Si", 0.1649, 0.1649, 0.0561], ["Si", 0.3333, 0.4988, 0.0565], ["Si", 0.4994, 0.8325, 0.0571], ["Si", 0.4992, 0.3331, 0.0568], ["Si", 0.6667, 0.6653, 0.0567], ["Si", 0.8334, 0.9998, 0.0568], ["Si", 0.6669, 0.1664, 0.0566], ["Si", 0.8335, 0.4997, 0.0566], ["Si", 0.9999, 0.8328, 0.0563], ["Si", 0.0011, 0.3334, 0.056], ["C", 0.1667, 0.5, 0.0708], ["C", 0.3333, 0.8333, 0.0708], ["C", 0.1667, 1.0, 0.0708], ["C", 0.3333, 0.3333, 0.0708], ["C", 0.5, 0.6667, 0.0708], ["C", 0.5, 0.1667, 0.0708], ["C", 0.6667, 0.5, 0.0708], ["C", 0.8333, 0.8333, 0.0708], ["C", 0.6667, 1.0, 0.0708], ["C", 0.8333, 0.3333, 0.0708], ["C", 0.0, 0.6667, 0.0708], ["C", 0.0, 0.1667, 0.0708], ["Si", 0.1667, 0.5, 0.1134], ["Si", 0.3333, 0.8333, 0.1134], ["Si", 0.1667, 1.0, 0.1134], ["Si", 0.3333, 0.3333, 0.1134], ["Si", 0.5, 0.6667, 0.1134], ["Si", 0.5, 0.1667, 0.1134], ["Si", 0.6667, 0.5, 0.1134], ["Si", 0.8333, 0.8333, 0.1134], ["Si", 0.6667, 1.0, 0.1134], ["Si", 0.8333, 0.3333, 0.1134], ["Si", 0.0, 0.6667, 0.1134], ["Si", 0.0, 0.1667, 0.1134], ["C", 0.1667, 0.6667, 0.1276], ["C", 0.3333, 0.0, 0.1276], ["C", 0.1667, 0.1667, 0.1276], ["C", 0.3333, 0.5, 0.1276], ["C", 0.5, 0.8333, 0.1276], ["C", 0.5, 0.3333, 0.1276], ["C", 0.6667, 0.6667, 0.1276], ["C", 0.8333, 0.0, 0.1276], ["C", 0.6667, 0.1667, 0.1276], ["C", 0.8333, 0.5, 0.1276], ["C", 0.0, 0.8333, 0.1276], ["C", 0.0, 0.3333, 0.1276], ["Si", 0.1667, 0.6667, 0.1701], ["Si", 0.3333, 0.0, 0.1701], ["Si", 0.1667, 0.1667, 0.1701], ["Si", 0.3333, 0.5, 0.1701], ["Si", 0.5, 0.8333, 0.1701], ["Si", 0.5, 0.3333, 0.1701], ["Si", 0.6667, 0.6667, 0.1701], ["Si", 0.8333, 0.0, 0.1701], ["Si", 0.6667, 0.1667, 0.1701], ["Si", 0.8333, 0.5, 0.1701], ["Si", 0.0, 0.8333, 0.1701], ["Si", 0.0, 0.3333, 0.1701], ["C", 1.0, 0.5, 0.1842], ["C", 0.1667, 0.8333, 0.1842], ["C", 0.0, 0.0, 0.1842], ["C", 0.1667, 0.3333, 0.1842], ["C", 0.3333, 0.6667, 0.1842], ["C", 0.3333, 0.1667, 0.1842], ["C", 0.5, 0.5, 0.1842], ["C", 0.6667, 0.8333, 0.1842], ["C", 0.5, 1.0, 0.1842], ["C", 0.6667, 0.3333, 0.1842], ["C", 0.8333, 0.6667, 0.1842], ["C", 0.8333, 0.1667, 0.1842], ["Si", 1.0, 0.5, 0.2268], ["Si", 0.1667, 0.8333, 0.2268], ["Si", 0.0, 0.0, 0.2268], ["Si", 0.1667, 0.3333, 0.2268], ["Si", 0.3333, 0.6667, 0.2268], ["Si", 0.3333, 0.1667, 0.2268], ["Si", 0.5, 0.5, 0.2268], ["Si", 0.6667, 0.8333, 0.2268], ["Si", 0.5, 1.0, 0.2268], ["Si", 0.6667, 0.3333, 0.2268], ["Si", 0.8333, 0.6667, 0.2268], ["Si", 0.8333, 0.1667, 0.2268], ["C", 0.1667, 0.6667, 0.241], ["C", 0.3333, 0.0, 0.241], ["C", 0.1667, 0.1667, 0.241], ["C", 0.3333, 0.5, 0.241], ["C", 0.5, 0.8333, 0.241], ["C", 0.5, 0.3333, 0.241], ["C", 0.6667, 0.6667, 0.241], ["C", 0.8333, 0.0, 0.241], ["C", 0.6667, 0.1667, 0.241], ["C", 0.8333, 0.5, 0.241], ["C", 0.0, 0.8333, 0.241], ["C", 0.0, 0.3333, 0.241], ["H", 0.1667, 0.6667, 0.2651], ["H", 0.3333, 0.0, 0.2651], ["H", 0.1667, 0.1667, 0.2651], ["H", 0.3333, 0.5, 0.2651], ["H", 0.5, 0.8333, 0.2651], ["H", 0.5, 0.3333, 0.2651], ["H", 0.6667, 0.6667, 0.2651], ["H", 0.8333, 0.0, 0.2651], ["H", 0.6667, 0.1667, 0.2651], ["H", 0.8333, 0.5, 0.2651], ["H", 0.0, 0.8333, 0.2651], ["H", 0.0, 0.3333, 0.2651], ["O", 0.0907, 0.8156, 0.9071], ["O", 0.6562, 0.8865, 0.7849], ["O", 0.546, 0.9387, 0.7313], ["N", 0.0713, 0.7245, 0.8339], ["O", 0.3281, 0.9628, 0.7056], ["O", 0.6848, 0.2194, 0.8797], ["O", 0.6564, 0.3355, 0.9647], ["O", 0.849, 0.9703, 0.7191], ["Zr", 0.9111, 0.3523, 0.8793], ["Zr", 0.6955, 0.3121, 0.8052], ["O", 0.6806, 0.6436, 0.7087], ["Zr", 0.7395, 0.0435, 0.7505], ["O", 0.0286, 0.0398, 0.8272], ["N", 0.9859, 0.2235, 0.8955], ["O", 0.3302, 0.1642, 0.6537], ["Zr", 0.1977, 0.5263, 0.6817], ["Zr", 0.8615, 0.623, 0.8544], ["O", 0.5357, 0.5883, 0.7722], ["Zr", 0.2332, 0.793, 0.872], ["O", 0.4652, 0.5758, 0.838], ["O", 0.8447, 0.4151, 0.9155], ["Sm", 0.6725, 0.1957, 0.9325], ["O", 0.1485, 0.8233, 0.6536], ["O", 0.07, 0.5786, 0.8877], ["Zr", 0.9788, 0.648, 0.6824], ["Zr", 0.3546, 0.5274, 0.7484], ["N", 0.9995, 0.9947, 0.6581], ["Zr", 0.7749, 0.7726, 0.9321], ["O", 0.4917, 0.4949, 0.6531], ["Sm", 0.2502, 0.9949, 0.816], ["Zr", 0.5831, 0.4541, 0.6866], ["O", 0.3584, 0.8886, 0.7903], ["Zr", 0.6868, 0.2128, 0.6829], ["O", 0.878, 0.4334, 0.8375], ["O", 0.6675, 0.355, 0.6542], ["Zr", 0.5428, 0.9626, 0.8148], ["O", 0.1668, 0.8333, 0.9627], ["Zr", 0.485, 0.2117, 0.8692], ["Zr", 0.8279, 0.9026, 0.809], ["O", 0.2137, 0.5785, 0.7713], ["Zr", 0.8205, 0.8318, 0.682], ["O", 0.3388, 0.6783, 0.6525], ["O", 0.5032, 0.4928, 0.962], ["Sm", 0.7452, 0.5885, 0.7536], ["O", 0.1673, 0.1171, 0.9197], ["Zr", 0.0191, 0.9616, 0.744], ["Zr", 0.4751, 0.4388, 0.8112], ["Sm", 0.5052, 0.8544, 0.6829], ["O", 0.6441, 0.4424, 0.8356], ["O", 0.8422, 0.1642, 0.9626], ["Zr", 0.2616, 0.9841, 0.9273], ["N", 0.8213, 0.1804, 0.6567], ["O", 0.7156, 0.1513, 0.7869], ["O", 0.3634, 0.6609, 0.7129], ["O", 0.5181, 0.0345, 0.6547], ["O", 0.8365, 0.6621, 0.9618], ["O", 0.0116, 0.5196, 0.9638], ["Zr", 0.1992, 0.0037, 0.6817], ["O", 0.5131, 0.9869, 0.9632], ["N", 0.3029, 0.2512, 0.8262], ["N", 0.2843, 0.0192, 0.8703], ["O", 0.0837, 0.3689, 0.8197], ["Zr", 0.5694, 0.757, 0.8612], ["Zr", 0.1266, 0.2284, 0.8005], ["O", 0.8207, 0.6587, 0.9002], ["Zr", 0.0654, 0.5495, 0.8072], ["O", 0.2155, 0.0564, 0.7677], ["N", 0.0259, 0.5157, 0.6567], ["O", 0.5655, 0.3502, 0.7746], ["O", 0.3602, 0.8593, 0.913], ["Sm", 0.3011, 0.8136, 0.7429], ["O", 0.3314, 0.1469, 0.9648], ["O", 0.53, 0.2579, 0.7091], ["N", 0.6717, 0.833, 0.6557], ["Sm", 0.159, 0.1749, 0.871], ["O", 0.1057, 0.6221, 0.7129], ["Zr", 0.3745, 0.3182, 0.9356], ["O", 0.1789, 0.1339, 0.7148], ["O", 0.1689, 0.3512, 0.6553], ["O", 0.3913, 0.3407, 0.8902], ["N", 0.0067, 0.828, 0.7098], ["O", 0.7775, 0.7386, 0.8389], ["Zr", 0.0182, 0.1743, 0.9382], ["O", 0.9549, 0.9686, 0.9606], ["O", 0.3332, 0.6562, 0.9642], ["O", 0.9485, 0.085, 0.7734], ["Zr", 0.9787, 0.618, 0.9293], ["O", 0.2915, 0.3382, 0.7697], ["N", 0.6106, 0.7701, 0.9077], ["Zr", 0.9538, 0.4302, 0.7353], ["O", 0.7092, 0.9469, 0.841], ["O", 0.1228, 0.3901, 0.7198], ["Sm", 0.9918, 0.184, 0.6887], ["O", 0.8898, 0.8043, 0.7751], ["O", 0.4151, 0.4137, 0.7175], ["Zr", 0.4781, 0.8025, 0.9386], ["O", 0.4603, 0.1749, 0.9168], ["N", 0.8153, 0.2222, 0.7202], ["O", 0.6574, 0.8185, 0.9649], ["N", 0.1932, 0.3261, 0.9594], ["O", 0.8154, 0.4837, 0.7103], ["N", 0.8997, 0.4877, 0.7763], ["Zr", 0.3762, 0.2316, 0.7398], ["N", 0.4162, 0.8139, 0.8504], ["O", 0.8236, 0.6612, 0.6544], ["N", 0.5174, 0.1402, 0.8259]]}, "definitions": "The barrier for holes is the channel's valence edge less the insulator's, and that for electrons is the insulator's conduction edge less the channel's. By our own rule, the glass's valence edge passes over one filled level for every 20 anions, which in oxides usually puts it 0.2 to 0.7 eV under the highest, and with nitrogen can put it further. Its conduction edge passes over up to as many empty levels that are spread over fewer than ten atoms.", "run_times": ["r²SCAN and HSE06 on the channel's crystal in our DFT code (8 atoms): 8 s on 16 vCPUs (Intel Xeon).", "melt, quench and vibrations of the glass with PET-MAD, 6 runs (101 atoms): 1,404 to 2,249 s each on 4 vCPUs (AMD EPYC, Intel Xeon).", "r²SCAN relaxation of the glass in our DFT code, 6 runs (101 atoms): 191 to 884 s each on 16 vCPUs (AMD EPYC, Intel Xeon).", "levels of the glass in our DFT code, once with HSE06 and twice with dielectric-dependent PBE0, 6 runs (101 atoms): 217 to 870 s each on 16 vCPUs (AMD EPYC, Intel Xeon).", "melt and quench of the insulator on the channel with PET-MAD, 10 runs (274 atoms): 856 to 3,423 s each on 16 vCPUs (AMD EPYC, Intel Xeon).", "r²SCAN relaxation of the stack in our DFT code, 10 runs (370 atoms): 209 to 352 s each on 16 vCPUs (AMD EPYC)."]}